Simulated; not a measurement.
{"formula": "Sb5Se5S2", "space_group": "C2/m", "property": "Mössbauer parameters", "of": {"nucleus": "121Sb"}, "method": {"name": "r²SCAN+rVV10", "program": "dft", "known_error": "In our tests its isomer shifts missed 16 measured ones by 0.5 mm/s on average, and its quadrupole couplings missed 83 measured ones of various elements, three of them Sb's, by 10% in the median."}, "notes": ["The parameters are for atoms at rest. Velocities are for the γ ray of 37.13 keV. The coupling is eQVzz, for the ground level's tabulated quadrupole moment Q of −543 mb (Stone, IAEA, INDC(NDS)-0833, 2021). A site's number counts its element's sites in the structure's order.", "The isomer shift is against InSb, from the density at the nucleus by a straight line that is fitted to the measured shifts of 16 sites. In our tests that line put InSb itself at +0.47 mm/s, and not at zero. How well it ranks similar crystals hasn't been tested.", "Spin–orbit coupling is left out, which can move the gradients at and beside Sb. In our tests it moved some heavy elements' by next to nothing, and Bi's in Bi₂Se₃ by over half."], "caution": "Some of these results are doubtful; see the notes after them.", "structure": {"cell": {"a": 13.271, "b": 4.193, "c": 12.095, "beta": 105.47}, "sites": [["Sb", "2a", 0, 0, 0], ["Sb", "4i", 0.1241, 0, 0.4392], ["Sb", "4i", 0.3394, 0, 0.1678], ["Se", "2d", 0, 0.5, 0.5], ["Se", "4i", 0.2639, 0, 0.6423], ["Se", "4i", 0.3443, 0, 0.948], ["S", "4i", 0.0387, 0, 0.7917]], "relaxed_in": "r²SCAN+rVV10", "starting_structure": "a calculated one from the Alexandria database"}, "values": {"sites": {"Sb1": {"isomer_shift_mm_per_s": -7.7, "quadrupole_coupling_mm_per_s": -3.62, "Vzz_1e21_V_per_m2": 8.26, "asymmetry": 0.45, "Vzz_axis": "towards a neighbouring S"}, "Sb2": {"isomer_shift_mm_per_s": -6.96, "quadrupole_coupling_mm_per_s": -1.44, "Vzz_1e21_V_per_m2": 3.29, "asymmetry": 0.68, "Vzz_axis": "along b"}, "Sb3": {"isomer_shift_mm_per_s": -5.92, "quadrupole_coupling_mm_per_s": 8.93, "Vzz_1e21_V_per_m2": -20.4, "asymmetry": 0.56, "Vzz_axis": "at 58° to its shortest bond (to S)"}}, "mean_isomer_shift_mm_per_s": -6.69}, "ground_state": {"method": "r²SCAN+rVV10", "program": "dft", "energy_above_hull_meV_per_atom": 87, "magnetic_order": "none"}, "notes_on_the_results": {"notes": ["At Sb1, a coarser mesh of k-points changes the quadrupole coupling by 0.37 mm/s.", "At Sb2, a coarser mesh of k-points changes the quadrupole coupling by 0.19 mm/s.", "By Löwdin's projections, Sb1's valence shell holds 1.94 s and 2.44 p electrons, of which the p orbital along the axis of Vzz holds 0.75 electrons, and the two across it 0.85 each on average; Sb2's valence shell holds 1.91 s and 2.45 p electrons, of which the p orbital along the axis of Vzz holds 0.82 electrons, and the two across it 0.82 each on average; Sb3's valence shell holds 1.89 s and 2.51 p electrons, of which the p orbital along the axis of Vzz holds 0.98 electrons, and the two across it 0.77 each on average. These counts move charge from anions to cations, so they compare only between sites with like neighbours, and to about 0.03 electron. In our tests such counts followed large changes of a gradient, but not always those of about 10%. In a few test crystals an s electron was worth about −19 mm/s of shift, and a p electron +1."]}, "run_times": {"this_property": ["r²SCAN+rVV10 single point with electric field gradients, 2 runs (12 atoms): 21 s (288 k-points) and 22 s (675 k-points) on 16 vCPUs (AMD EPYC).", "r²SCAN+rVV10 single point (12 atoms, 288 k-points): 30 s on 16 vCPUs (AMD EPYC).", "Together these used 19 vCPU-minutes."]}}